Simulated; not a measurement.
{"formula": "Sr2Cu5Al5", "space_group": "Amm2", "property": "relaxed structure and formation energy", "method": {"name": "r²SCAN", "program": "dft", "known_error": "On alloys and other crystals with few anions or none in our tests, it missed measured formation enthalpies by 0.05 eV per atom and volumes by 1.5% on average. Its competing phases and elements may have used one too. Put on one zero, their energies agreed within 0.13 meV per atom in nine of ten, but about one magnetic run in fifty ended in another state."}, "notes": ["A learned potential took the relaxation's first steps, and DFT finished it. No distortion of lower symmetry was looked for, except any that an order of spins or orbitals brings, so the crystal may be unstable against one.", "The hull is built from a list of measured and predicted phases of these elements, in the same method. Most of those were relaxed by a learned potential and then loosely by DFT, which in a few left the potential's cell as it was.", "In our tests the cohesive energies of 22 transition metals missed by 0.4 eV per atom on average, and a compound carries its elements' errors in proportion.", "The states at the Fermi level are averaged over about 0.1 eV.", "A label such as Sr1 counts that element's sites, in the structure's order.", "The formation energy is relative to fcc Sr (ferromagnetic in r²SCAN, unlike the real metal; the moments lower that metal by about 8 meV per Sr atom), fcc Cu and fcc Al."], "values": {"formation_energy_eV_per_atom": -0.285, "energy_above_hull_meV_per_atom": 40, "cohesive_energy_eV_per_atom": 3.7, "band_gap_eV": 0.0, "states_at_fermi_level_per_eV_per_atom": 0.33, "unenhanced_sommerfeld_coefficient_mJ_per_K2_per_mol_of_atoms": 0.79, "density_g_per_cm3": 4.76, "volume_Å3_per_atom": 18.26, "magnetic_order": "none", "dimensions_of_bonding": 3, "is_polar": true, "nearest_neighbours_Å": {"Cu–Al": 2.46, "Sr–Cu": 3.2}, "neighbours": {"Sr1": "9 Cu (7 at 3.22 to 3.36 and 2 at 3.78 Å), 10 Al (2 at 3.25, 4 at 3.52 and 4 at 3.70 Å) and 2 Sr at 3.87 Å", "Sr2": "10 Cu (2 at 3.20, 6 at 3.32 and 2 at 3.93 Å), 9 Al (1 at 3.34, 4 at 3.59 and 4 at 3.60 Å) and 2 Sr at 3.87 Å", "Cu1": "6 Al (4 at 2.57 and 2 at 2.94 Å), 2 Cu at 2.60 Å and 3 Sr (1 at 3.22 and 2 at 3.32 Å)", "Cu2": "4 Al (2 at 2.49 and 2 at 2.53 Å), 3 Cu (1 at 2.60 and 2 at 2.88 Å) and 4 Sr (1 at 3.27, 2 at 3.32 and 1 at 3.78 Å)", "Cu3": "5 Al (1 at 2.46, 2 at 2.48 and 2 at 2.57 Å), 2 Cu at 2.88 Å and 4 Sr (1 at 3.20, 2 at 3.36 and 1 at 3.93 Å)", "Al1": "4 Cu (2 at 2.46 and 2 at 2.94 Å), 4 Al at 2.67 Å and 3 Sr (2 at 3.25 and 1 at 3.34 Å)", "Al2": "5 Cu at 2.48 to 2.57 Å, 3 Al (1 at 2.60, 1 at 2.66 and 1 at 2.67 Å) and 4 Sr at 3.52 to 3.70 Å"}, "lowest_mixture_of_other_formulas": [{"formula": "SrCu7Al6", "space_group": "Cmcm", "share_of_atoms": 0.467, "formation_energy_eV_per_atom": -0.351, "structure_is_by_analogy": true}, {"formula": "SrCuAl2", "space_group": "Cmcm", "share_of_atoms": 0.333, "formation_energy_eV_per_atom": -0.327, "structure_is_by_analogy": true}, {"formula": "SrCu2Al", "space_group": "R-3m", "share_of_atoms": 0.2, "formation_energy_eV_per_atom": -0.258, "structure_is_by_analogy": true}], "energy_above_that_mixture_meV_per_atom": 40}, "structure": {"cell": {"a": 5.258, "b": 10.307, "c": 8.087}, "sites": [["Sr", "2a", 0, 0, 0], ["Sr", "2b", 0.5, 0, 0.3513], ["Cu", "2a", 0, 0, 0.602], ["Cu", "4d", 0, 0.1935, 0.3963], ["Cu", "4e", 0.5, 0.197, 0.9355], ["Al", "2b", 0.5, 0, 0.7647], ["Al", "8f", 0.2469, 0.2099, 0.6647]], "relaxed_in": "r²SCAN", "before_relaxation": {"source": "a calculated one, made by putting other elements into a structure from the Materials Project or the Crystallography Open Database and relaxing it with the learned potential PET-OMat", "space_group": "Amm2", "cell": {"a": 5.244, "b": 10.363, "c": 8.226}, "sites": [["Sr", "2a", 0, 0, 0], ["Sr", "2b", 0.5, 0, 0.3464], ["Cu", "2a", 0, 0, 0.6003], ["Cu", "4d", 0, 0.1941, 0.3958], ["Cu", "4e", 0.5, 0.1954, 0.9327], ["Al", "2b", 0.5, 0, 0.7571], ["Al", "8f", 0.2476, 0.2129, 0.6626]]}}, "notes_on_the_results": {"notes": ["Another structure of this formula, one built by analogy with a form of Sr₂Ag₅Al₅, in space group Pmmm, lies 9 meV per atom above the crystal.", "No lower state came from starting with parallel spins."]}, "run_times": {"relaxation_and_ground_state": ["The learned potential PET-MAD, first guess at the structure, which DFT may not use (12 atoms): 10 s on 4 vCPUs (Intel Xeon).", "r²SCAN single point, 4 runs (12 atoms): from 22 s (180 k-points, light settings) to 32 s (180 k-points, spin-polarised, light settings) on 4 vCPUs (AMD EPYC), summing to 1.9 min.", "r²SCAN single point (12 atoms, 420 k-points): 11 s on 16 vCPUs (AMD EPYC).", "r²SCAN relaxation (12 atoms, 192 k-points, 5 steps): 16 s on 16 vCPUs (AMD EPYC).", "r²SCAN single point with band energies (12 atoms, 200 k-points, bands at 180 k-points): 24 s on 16 vCPUs (AMD EPYC).", "Together these used 22 vCPU-minutes."]}}